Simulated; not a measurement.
{"formula": "SrGeTe3", "space_group": "P2_1/c", "property": "refractive index and optical absorption", "method": {"name": "r²SCAN+rVV10 by independent particles, moved to HSE06's gap, without excitons, local fields, phonons or spin–orbit coupling", "program": "dft", "known_error": "In our tests on 54 crystals with direct gaps over 1.2 eV, it missed the refractive index measured below the gap by 3% on average, while Abbe numbers were about a quarter too high, and absorption near the edge was often only half the measured."}, "notes": ["If p, d or f levels of Te form a band edge, spin–orbit coupling mixes them, which can shrink the spread between polarisations.", "The remaining notes are on the crystal's structure and ground state.", "Without spin–orbit coupling, a narrow gap in r²SCAN+rVV10 of a compound of Sb, Te, Hg or Tl can be too wide as well as too narrow."], "caution": "Some of these results are doubtful; see the notes after them.", "structure": {"cell": {"a": 8.554, "b": 11.504, "c": 8.002, "beta": 114.02}, "sites": [["Sr", "4e", 0.137, 0.0465, 0.3196], ["Ge", "4e", 0.2886, 0.6958, 0.1892], ["Te", "4e", -0.0009, 0.6973, 0.5707], ["Te", "4e", 0.2689, 0.0153, 0.7731], ["Te", "4e", 0.4594, 0.6717, 0.9785]], "relaxed_in": "r²SCAN+rVV10", "starting_structure": "a calculated one from the Open Quantum Materials Database"}, "values": {"refractive_index_at_long_wavelengths": 3.04, "electronic_permittivity": 9.26, "refractive_index_at_589_nm": 3.09, "refractive_index_at_589_nm_by_polarisation": {"along c": 3.04, "along b": 3.08, "perpendicular to the bc plane": 3.18}, "birefringence_at_long_wavelengths": 0.635, "birefringence_at_589_nm": 0.134, "abbe_number": null, "onset_of_direct_absorption_at_1_per_μm_eV": 0.97, "onset_above_band_gap_eV": 0.02, "onset_of_direct_absorption_at_10_per_μm_eV": 1.59, "direct_absorption_at_589_nm_per_μm": 20, "efficiency_of_an_ideal_solar_cell_0.5_μm_thick_by_direct_absorption_percent": 29.9}, "ground_state": {"method": "r²SCAN+rVV10", "program": "dft", "energy_above_hull_meV_per_atom": 88, "magnetic_order": "none"}, "notes_on_the_results": {"notes": ["Every transition is moved up by 0.33 eV, which makes the least direct gap 0.95 eV, as in HSE06. That is also its band gap.", "The transition across r²SCAN+rVV10's least direct gap, at Γ, is allowed: its Kane energy 2|p|²/m is 1.01 eV, as a mean over polarisations.", "Some polarisation reaches 1 per μm at 0.95 eV, and at 1.44 eV all of them do, a spread of 0.49 eV. The first polarisation lies at 26° from a and the last at 45° from c, 85° apart.", "Up to 8 eV, the mean ε₂, smoothed by 0.1 eV, has peaks of 6.1 at 1.9 eV and 9.7 at 5.4 eV.", "Light of 589 nm lies above the direct gap, so the index there is the real part of a complex one, which we haven't tested and which can change fast with the wavelength. The mean index doesn't rise from 656 nm to 486, where it is 3.22 and 2.84, so it has no Abbe number.", "Sunlight (AM1.5G) offers 51.2 mA/cm² above the band gap of 0.95 eV, of which a film 500 nm thick on a mirror, with no reflection at its front, absorbs 49.4. With only the radiative loss of a perfect absorber with that gap, a film's efficiency would be 29.9%.", "Spin–orbit coupling, which is left out, narrows the least direct gap by 0.12 eV, and may move the onsets by as much.", "The onsets share the error of HSE06's gap. In our tests on 27 semiconductors to which it gave under 1 eV, HSE06 missed the measured gap by 0.2 eV on average."]}, "run_times": {"this_property": ["HSE06 single point with band energies (20 atoms, 20 k-points, bands at 7 k-points): 42 s on 32 vCPUs (AMD EPYC).", "r²SCAN+rVV10 single point with independent-particle optics (20 atoms, 48 k-points, 24-point k-mesh for the optics, 286 bands, k·p interpolation between the k-points): 41 s on 16 vCPUs (AMD EPYC).", "r²SCAN+rVV10 single point with independent-particle optics (20 atoms, 48 k-points, 1 k-point for the optics, 54 empty bands): 32 s on 16 vCPUs (AMD EPYC).", "Together these used 42 vCPU-minutes."]}}